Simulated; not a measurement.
{"formula": "Sr2Ag3Au", "space_group": "Cm", "property": "surface energy and work function", "of": {"face": "(0 0 1)", "terminations": ["SrAu, with Ag at 1.07 Å beneath it as cut", "SrAg, with Ag at 1.04 Å beneath it as cut"]}, "method": {"name": "r²SCAN on a slab", "program": "dft", "known_error": "In our r²SCAN tests, work functions were 0.2 eV too low on average and up to 0.7 (37 faces of 16 crystals), and five elements' mean surface energies within 21% of measurement; compounds' are untested."}, "notes": ["The surface stress is rough: in our test on one face of a metal, it went from 0.8 to 1.9 N/m with the mesh and the thickness.", "The cut breaks 14.9 Sr–Ag (3.39 to 3.48 Å), 7.5 Sr–Au (3.41 Å), 3.7 Ag–Au (2.81 Å) and 3.7 Sr–Sr (3.85 Å) bonds per nm², for the two new faces together.", "The slab's two sides differ, so its energy and stress are their means, and any pair of numbers is in the order of the terminations.", "The slab is bare and stoichiometric. A learned potential (PET-OMat) chose its cut and starting positions, from which r²SCAN relaxed it, with its middle held. A reconstruction may have been missed, and no other thickness was tried.", "The values leave out spin–orbit coupling."], "structure": {"cell": {"a": 11.188, "b": 4.787, "c": 7.644, "beta": 132.35}, "sites": [["Sr", "2a", 0, 0, 0], ["Sr", "2a", 0.0864, 0, 0.5898], ["Ag", "2a", 0.3768, 0, 0.5755], ["Ag", "2a", 0.3813, 0, 0.1884], ["Ag", "2a", 0.7052, 0, 0.3989], ["Au", "2a", 0.7047, 0, 0.9979]], "relaxed_in": "r²SCAN", "starting_structure": "a calculated one from the Alexandria database", "slab": {"atoms": 18, "thickness_A": 16.9, "surface_cell": {"a": 4.79, "b": 6.08, "gamma": 113.2}}}, "values": {"mean_surface_energy_J_per_m2": 0.61, "work_function_eV": [2.55, 2.73], "mean_tensile_surface_stress_averaged_over_directions_N_per_m": 0.1, "outer_atoms_move_out_from_slab_middle_A": [{"Au": -0.29, "Sr": -0.01}, {"Ag": -0.15, "Sr": -0.06}]}, "ground_state": {"method": "r²SCAN", "program": "dft", "energy_above_hull_meV_per_atom": 1, "magnetic_order": "none"}, "notes_on_the_results": {"notes": ["Another cut of this face gives 0.67 J/m², as the mean of its two sides."]}, "run_times": {"this_property": ["The learned potential PET-OMat, first guess at the structure, which DFT may not use (6 atoms): 8 s on 4 vCPUs (AMD EPYC).", "The learned potential PET-OMat, screening and relaxations of candidate slabs, 3 runs (at most 112 atoms): from 25 s (1 face) to 3.0 min (15 faces) on 16 vCPUs (AMD EPYC), summing to 4.0 min.", "r²SCAN relaxation in a fixed cell, 5 runs (cell with vacuum): from 23 s to 67 s (both of those: 18 atoms, 64 k-points, 4 steps) on 16 vCPUs, summing to 3.1 min.", "r²SCAN single point, 8 runs: from 28 s to 76 s (both of those: 18 atoms, 144 k-points, cell with vacuum) on 16 vCPUs, summing to 5.8 min.", "Together these used 3.5 vCPU-hours.", "These runs were for 5 cuts of its faces together."]}}